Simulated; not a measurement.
{"formula": "Zr2Al3", "space_group": "Fdd2", "property": "electron–phonon coupling and superconductivity", "method": {"name": "Harmonic phonons and their coupling to the electrons by linear response in r²SCAN, without spin–orbit coupling, and then the isotropic Eliashberg equations, with an assumed μ* of 0.13, the conventional value (arXiv:cond-mat/9604124), which we take at the phonons' root mean square energy", "program": "dft", "known_error": "In our tests on 39 superconductors it gave 0.3 to 5.5 times the measured transition temperature, and typically 1.3 times, on 20 its λ was typically 1.5 times the value inferred from experiment, and a few metals that hardly superconduct, or don't, got transitions of up to 12 K."}, "notes": ["The mesh of phonons stands for a supercell 11 Å wide. The electrons' smearing of 0.4 eV, with which the phonons were calculated, can hide a weak charge-density wave. For the sums over the Fermi surface, the phonons and their coupling were interpolated onto a much denser mesh.", "A transition temperature of zero means that none was found down to 0.1 K."], "values": {"electron_phonon_coupling_lambda": 0.32, "lambda_by_the_element_that_moves": {"Zr": 0.18, "Al": 0.14}, "three_lowest_branches_share_of_lambda_percent": 25, "most_strongly_coupled_share_of_the_zone_that_gives_half_of_lambda_percent": 42, "superconducting_temperature_K": 0.0, "superconducting_temperature_at_other_mu_star_K": {"0.10": 0.17, "0.16": 0}, "superconducting_temperature_anisotropic_K": 0.0, "sommerfeld_coefficient_with_phonon_enhancement_mJ_per_K2_per_mol_of_formula_units": 7.6, "states_of_both_spins_at_fermi_level_per_eV_per_atom": 0.49, "plasma_energy_eV": 3.2, "root_mean_square_fermi_speed_1e6_m_per_s": 0.38, "coupling_weighted_logarithmic_mean_phonon_energy_meV": 19, "coupling_weighted_root_mean_square_phonon_energy_meV": 24, "lambda_times_mean_square_phonon_energy_meV2": 190, "phonon_energy_below_which_half_of_lambda_lies_meV": 19, "highest_phonon_energy_meV": 49}, "structure": {"cell": {"a": 9.59, "b": 13.942, "c": 5.569}, "sites": [["Zr", "16b", 0.0688, 0.1973, 0], ["Al", "8a", 0, 0, 0.1404], ["Al", "16b", 0.069, 0.1156, 0.5076]], "relaxed_in": "r²SCAN", "starting_structure": "a calculated one from the Materials Project"}, "ground_state": {"method": "r²SCAN", "program": "dft", "energy_above_hull_meV_per_atom": 8, "magnetic_order": "none"}, "notes_on_the_results": {"notes": ["With an eighth of the points on the mesh for the Fermi surface, λ comes out within 1%. The full mesh's density of states is within 3% of the converged one. The phonons' own mesh wasn't refined."]}, "run_times": {"this_property": ["r²SCAN single point, 2 runs (10 atoms): 9 s (63 k-points) and 20 s (504 k-points) on 4 vCPUs (AMD EPYC).", "r²SCAN relaxation (10 atoms, 245 k-points, 2 steps): 8 s on 16 vCPUs (AMD EPYC).", "r²SCAN DFPT electron–phonon coupling with its ground state, Boltzmann resistivity and Eliashberg equations (10 atoms, 6×6×6 k-mesh, 2×2×2 q-mesh, 16×16×16 fine k- and q-mesh): 26 min on 60 vCPUs (Intel Xeon).", "Together these used 26 vCPU-hours."]}}